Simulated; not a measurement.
{"formula": "MnRh4Zn2Sn", "space_group": "P4/mmm", "property": "relaxed structure and formation energy", "method": {"name": "r²SCAN", "program": "dft", "known_error": "On magnetic metals in our tests, it missed measured formation enthalpies by 0.08 eV per atom and volumes by 2% on average. Its competing phases and elements may have used any of our builds. Put on one zero, their energies agreed within 0.13 meV per atom in nine of ten, but about one magnetic run in fifty ended in another state."}, "notes": ["A learned potential took the relaxation's first steps, and DFT finished it. No distortion of lower symmetry was looked for, except any that an order of spins or orbitals brings, so the crystal may be unstable against one.", "The values with spin–orbit coupling rest on a further run, with no atom moved and the spins started along c. All the others leave it out.", "The hull is built from a list of measured and predicted phases of these elements, in the same method. Most of those were relaxed by a learned potential and then loosely by DFT, which in a few left the potential's cell as it was.", "In our tests the cohesive energies of 22 transition metals missed by 0.4 eV per atom on average, and a compound carries its elements' errors in proportion.", "The states at the Fermi level are averaged over about 0.1 eV.", "A label such as Zn1 counts that element's sites, in the structure's order.", "Our list of phases has no other structure of this formula, so none was compared.", "r²SCAN puts grey tin, the reference for Sn, about 0.1 eV per atom too far below white tin, the metal (against the real difference in Mehl et al., arXiv:2010.07168). So a metal's formation energy can be about 0.1 eV too high for each Sn atom, as our fit to measured intermetallics also finds, with a wide scatter. That changes its energy above the hull only where elemental Sn is a competing phase.", "r²SCAN can give a metal moments that are too large, or that the real one lacks, and can choose the wrong order."], "structure": {"cell": {"a": 4.322, "c": 6.109}, "sites": [["Mn", "1a", 0, 0, 0], ["Rh", "4i", 0, 0.5, 0.2462], ["Zn", "1b", 0, 0, 0.5], ["Zn", "1c", 0.5, 0.5, 0], ["Sn", "1d", 0.5, 0.5, 0.5]], "relaxed_in": "r²SCAN", "before_relaxation": {"source": "a calculated one from the Open Quantum Materials Database", "space_group": "P4/mmm", "cell": {"a": 4.358, "c": 6.153}, "sites": [["Mn", "1a", 0, 0, 0], ["Rh", "4i", 0, 0.5, 0.2448], ["Zn", "1b", 0, 0, 0.5], ["Zn", "1c", 0.5, 0.5, 0], ["Sn", "1d", 0.5, 0.5, 0.5]]}}, "values": {"formation_energy_eV_per_atom": -0.518, "energy_above_hull_meV_per_atom": 9, "cohesive_energy_eV_per_atom": 4.42, "band_gap_eV": 0.0, "states_at_fermi_level_per_eV_per_atom": 0.44, "unenhanced_sommerfeld_coefficient_mJ_per_K2_per_mol_of_atoms": 1.05, "density_g_per_cm3": 10.42, "volume_Å3_per_atom": 14.27, "magnetic_order": "antiferromagnetic", "kind_of_order_is_decided_in_this_method": true, "net_moment_μB_per_formula_unit": 0.0, "formation_energy_with_spin_orbit_eV_per_atom": -0.515, "band_gap_with_spin_orbit_eV": 0.0, "states_at_fermi_level_with_spin_orbit_per_eV_per_atom": 0.45, "dimensions_of_bonding": 3, "is_polar": false, "nearest_neighbours_Å": {"Mn–Rh": 2.63, "Rh–Zn": 2.63, "Rh–Sn": 2.66}, "neighbours": {"Mn": "8 Rh at 2.63 Å and 6 Zn (2 at 3.05 and 4 at 3.06 Å)", "Rh": "2 Mn at 2.63 Å, 4 Zn (2 at 2.63 and 2 at 2.66 Å), 2 Sn at 2.66 Å and 6 Rh (1 at 3.01, 4 at 3.06 and 1 at 3.10 Å)", "Zn1": "8 Rh at 2.66 Å, 2 Mn at 3.05 Å and 4 Sn at 3.06 Å", "Zn2": "8 Rh at 2.63 Å, 2 Sn at 3.05 Å and 4 Mn at 3.06 Å", "Sn": "8 Rh at 2.66 Å and 6 Zn (2 at 3.05 and 4 at 3.06 Å)"}, "lowest_mixture_of_other_formulas": [{"formula": "Rh4Zn3Sn", "space_group": "P4/mmm", "share_of_atoms": 0.5, "formation_energy_eV_per_atom": -0.525, "structure_is_from": "OQMD"}, {"formula": "Rh2MnSn", "space_group": "Fm-3m", "share_of_atoms": 0.25, "formation_energy_eV_per_atom": -0.597, "structure_is_from": "the Materials Project"}, {"formula": "MnRh2Zn", "space_group": "Fm-3m", "share_of_atoms": 0.25, "formation_energy_eV_per_atom": -0.461, "structure_is_from": "the Materials Project"}], "energy_above_that_mixture_meV_per_atom": 9}, "notes_on_the_results": {"notes": ["The formation energy is relative to antiferromagnetic δ-Mn (lower in r²SCAN than its usual form), fcc Rh, hcp Zn and grey Sn."]}, "run_times": {"relaxation_and_ground_state": ["The learned potential PET-OMat, first guess at the structure, which DFT may not use (8 atoms): 9 s on 4 vCPUs (AMD EPYC).", "r²SCAN single point, 9 runs (spin-polarised): from 9 s (8 atoms, 72 k-points) to 27 s (8 atoms, 768 k-points) on 4 vCPUs, summing to 2.9 min.", "r²SCAN single point, 4 runs (16 atoms, spin-polarised): from 11 s (250 k-points, light settings) to 18 s (384 k-points) on 16 vCPUs (AMD EPYC), summing to 58 s.", "r²SCAN relaxation, 2 runs (spin-polarised): 11 s (8 atoms, 360 k-points, 4 steps) and 23 s (16 atoms, 180 k-points, 5 steps) on 16 vCPUs (AMD EPYC).", "r²SCAN relaxation (16 atoms, 180 k-points, spin-polarised, 4 steps): 3.0 min on 16 vCPUs (AMD EPYC).", "r²SCAN single point, 2 runs (16 atoms, 384 k-points, spin-polarised): 2.2 to 5.3 min each on 16 vCPUs (AMD EPYC).", "r²SCAN single point with band energies (16 atoms, 384 k-points, bands at 192 k-points, spin-polarised): 49 s on 16 vCPUs (AMD EPYC).", "r²SCAN single point with density of states (16 atoms, 108 k-points, 864-point k-mesh for the density of states, spin-polarised): 30 s on 16 vCPUs (AMD EPYC).", "r²SCAN+SOC single point with density of states (16 atoms, 108 k-points, 864-point k-mesh for the density of states): 93 s on 16 vCPUs (AMD EPYC).", "Together these used 4.2 vCPU-hours."]}}